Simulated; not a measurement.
{"formula": "Dy2O2S", "space_group": "P-3m1", "property": "dielectric response", "method": {"name": "r²SCAN perturbation theory, at 0 K", "program": "our DFT code", "known_error": "In our tests against measurements, in r²SCAN, electronic permittivities of main-group and closed-shell compounds were typically 4% too high (65 crystals), and static ones under 20 were 4% off (85, mostly measured at room temperature); in oxides with 4f in the core, three electronic ones were within 7% and four static ones under 30 were 1 to 22% off."}, "notes": ["The indices and the reflectance, at normal incidence, hold well below the gap and above the vibrations, and the polarisability is by Clausius and Mossotti's relation. A single permittivity is a mean over directions, and the single index and the reflectance follow from the mean electronic permittivity. The principal indices are listed lowest first, and the birefringence is their spread.", "Tensors have x along a and y in the plane of a and b, and a Born tensor is that of the atom at its site's listed position, with a row for each direction of the field.", "The listed frequencies are harmonic, at Γ and transverse, with each degenerate set given once. Stability away from Γ wasn't calculated.", "The remaining notes are on the crystal's structure and ground state.", "Dy is calculated as trivalent, with its 4f electrons held in the core, so their moment and levels are left out. Its PAW file is pslibrary's, regenerated with an added f projector that was set by agreement with VASP.", "The gap in r²SCAN is usually too narrow, but the 4f levels that are left out, above all Pr's and Tb's, can really lie inside a wide gap, and make the real one narrower still."], "caution": "The crystal's structure or ground state is in some doubt; see the notes after the results.", "structure": {"cell": {"a": 3.786, "c": 6.583}, "sites": [["Dy", "2d", "1/3", "2/3", 0.283], ["O", "2d", "1/3", "2/3", 0.6289], ["S", "1a", 0, 0, 0]], "relaxed_in": "r²SCAN", "starting_structure": "a calculated one from the Materials Project"}, "values": {"static_permittivity": 13.0, "electronic_permittivity": 4.78, "ionic_permittivity": 8.2, "refractive_index": 2.19, "principal_refractive_indices": [2.179, 2.188, 2.188], "birefringence": 0.009, "reflectance_below_the_gap": 0.138, "electronic_polarisability_Å3_per_formula_unit": 10.9, "static_permittivity_tensor": [[12.8, 0, 0], [0, 12.8, 0], [0, 0, 13.3]], "electronic_permittivity_tensor": [[4.79, 0, 0], [0, 4.79, 0], [0, 0, 4.75]], "born_charges_e": [{"site": "Dy", "mean": 3.78, "tensor": [[3.73, 0, 0], [0, 3.73, 0], [0, 0, 3.88]]}, {"site": "O", "mean": -2.67, "tensor": [[-2.64, 0, 0], [0, -2.64, 0], [0, 0, -2.72]]}, {"site": "S", "mean": -2.23, "tensor": [[-2.19, 0, 0], [0, -2.19, 0], [0, 0, -2.31]]}], "infrared_active_frequencies_cm-1": [205, 249, 379, 449], "permittivity_that_each_adds": [2.84, 2.29, 2.49, 0.57], "other_optical_frequencies_cm-1": [107, 195, 448, 475], "highest_polar_longitudinal_frequency_cm-1": 560}, "ground_state": {"method": "r²SCAN", "program": "our DFT code", "energy_above_hull_meV_per_atom": 0, "magnetic_order_without_4f_moments": "none"}, "notes_on_the_results": {"notes": ["Of the 8.20 that the ions add to the mean permittivity, 2.84 comes from the vibration at 205 cm⁻¹ (kinetic energy 90% S), 2.49 from that at 379 cm⁻¹ (91% O) and 2.29 from that at 249 cm⁻¹ (74% S, 14% Dy and 11% O). The polar vibrations' mean frequency, weighted by what each adds and taken over inverse squares, is 257 cm⁻¹.", "The lowest optical vibration's kinetic energy is 98% Dy, and the highest one's 99% O.", "The structure's symmetry forbids piezoelectricity.", "The remaining notes are on the crystal's structure and ground state.", "Learned potentials relaxed some other structures of this formula and put them higher, and DFT didn't calculate them, so one may still be lower."]}, "run_times": {"this_property": ["Our DFT code, r²SCAN DFPT Γ-point phonons, permittivity and Born charges with their ground state (5 atoms, 144 k-points, 144-point k-mesh for the field's response in a reduced basis, 400-point k-mesh for the sum of the electric susceptibility): 2.0 min on 4 vCPUs (Intel Xeon)."]}}